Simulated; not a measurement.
{"material": "amorphous Hf₅₉Al₄₁ oxynitride with 42% N", "nominal_atomic_percent": {"Al": 16.51, "Hf": 23.76, "N": 25.09, "O": 34.65}, "how_its_cells_were_made": "The learned potential PET-MAD-S 1.6 cooled 6 melts of about 98 atoms (starting temperature 4100 to 4500 K) at 91 to 99 K/ps, with its pressure corrected to DFT's, to 45% of their starting temperature, and then to 300 K in a few ps. VASP, in r²SCAN+rVV10 without spin, then relaxed each glass's atoms and volume at 0 K. Springs kept the hot anions from pairing. So fast a quench leaves more disorder than a real glass has, and the composition may really crystallise or unmix.", "cell": "Number 1 of 6. One cell's values scatter about the glass's.", "atoms_in_the_cell": {"Al": 16, "Hf": 23, "N": 24, "O": 34}, "structure": {"method": "A learned potential's quench, last relaxed in r²SCAN+rVV10 by our DFT code.", "cubic_cell_side_angstrom": 10.517, "positions_angstrom": {"Al": [[4.28, 10.34, 0.51], [9.93, 2.26, 10.44], [3.01, 5.1, 8.77], [8.23, 4.43, 3.18], [3.77, 0.15, 5.33], [7.86, 3.03, 7.69], [1.1, 9.57, 3.33], [0.94, 6.76, 10.34], [5.96, 6.99, 1.09], [5.77, 2.44, 2.48], [2.8, 1.48, 2.89], [3.31, 5.75, 1.19], [8.07, 10.49, 6.14], [9.91, 0.63, 8.45], [5.32, 5.07, 6.68], [4.82, 7.97, 5.96]], "Hf": [[1.37, 6.82, 5.53], [10.5, 2.8, 5.35], [8.15, 5.73, 6.25], [1.36, 10.11, 0.56], [6.59, 8.59, 8.72], [5.72, 5.68, 3.85], [7.24, 0.96, 10.44], [9.83, 8.11, 8.1], [0.45, 4.51, 2.32], [5.51, 3.73, 9.95], [2.9, 4.15, 4.05], [6.09, 2.62, 5.2], [0.94, 10.05, 6.11], [2.94, 8.54, 8.33], [3.85, 8.05, 3.01], [2.3, 2.68, 0.12], [6.44, 9.51, 3.31], [8.22, 5.6, 10.4], [8.85, 8.95, 0.71], [5.17, 0.72, 7.98], [2.56, 2.03, 7.32], [0.31, 4.92, 7.89], [8.91, 0.86, 2.97]], "N": [[9.47, 3.91, 6.79], [2.92, 10.4, 7.11], [4.92, 9.34, 4.75], [5.65, 10.18, 9.78], [10.02, 6.07, 9.39], [10.35, 10.13, 2.07], [2.27, 0.25, 4.22], [3.85, 5.7, 2.97], [4.53, 1.68, 6.19], [6.53, 3.88, 3.32], [9.57, 9.92, 7.05], [1.06, 5.19, 4.2], [8.62, 9.88, 9.51], [0.68, 1.05, 9.83], [1.93, 3.12, 2.47], [3.53, 4.36, 0.01], [2.88, 0.93, 1.14], [6.85, 4.13, 6.52], [1.19, 8.31, 7.28], [6.11, 7.47, 2.88], [4.81, 8.01, 7.79], [7.6, 10.18, 1.65], [5.81, 2.2, 0.73], [7.4, 7.52, 0.01]], "O": [[10.14, 0.94, 4.66], [8.14, 5.77, 4.32], [4.75, 9.73, 2.09], [8.9, 2.06, 8.96], [4.58, 4.37, 5.26], [4.26, 2.36, 3.46], [8.06, 9.87, 4.48], [4.61, 4.78, 8.19], [2.08, 5.6, 7.07], [1.82, 3.64, 8.58], [0.57, 1.48, 7.07], [6.22, 5.26, 0.65], [3.3, 7.36, 5.09], [10.08, 6.47, 6.62], [6.69, 10.02, 7.2], [8.97, 5.12, 1.71], [2.4, 6.67, 9.38], [6.41, 2.14, 8.61], [0.62, 8.56, 4.67], [3.73, 1.95, 9.02], [4.23, 7.27, 0.93], [7.75, 1.74, 6.21], [5.91, 6.53, 5.79], [7.52, 4.3, 9.12], [2.12, 8.66, 2.22], [3.01, 9.4, 10.08], [0.31, 8.42, 10.23], [6.71, 1.32, 3.57], [9.49, 3.22, 3.53], [7.91, 7.35, 7.61], [1.47, 5.99, 1.3], [1.98, 3.05, 5.64], [0.4, 3.61, 0.33], [8.76, 1.95, 1.16]]}}, "density": {"method": "The volume that VASP's r²SCAN+rVV10 gave after the learned potential's quench.", "known_error": "It was 4% from the measured density (root mean square) in 45 oxide glasses and dense films.", "g_per_cm3": 7.73}, "thermal_conductivity": {"method": "Calculated by the harmonic theory of Allen and Feldman, in r²SCAN+rVV10 without spin, by our plane-wave PAW DFT code. That relaxed the cell's atoms again at its volume, to 0.003 eV/Å, and found its force constants by perturbation theory, at 500 eV and Γ. They were interpolated to 4×4×4 wavevectors, with the long-ranged forces of the Born charges. A mode's diffusivity sums its couplings to the others by the heat flux, and we gave that sum's delta function a Gaussian's standard deviation of 1.3 meV, which is four spacings of the lower half of the modes. The modes have Bose–Einstein statistics, and the structure is frozen at every temperature. Anharmonicity, the long free paths of sound waves, any electrons' heat and a film's interfaces are left out.", "known_error": "It usually reads low, and it failed its check on films. For about 55 bulk oxide glasses at room temperature, it gave a median 0.8 of the measured value, and 0.65 to 1.1 for eight in ten. About a quarter of those were measured as diffusivities, which we multiplied by our own heat capacities. For 19 oxide and nitride films the median was 0.8 too, but that range was 0.5 to 1.6, and it predicted the changes between one laboratory's films no better than assuming none. In–Zn and In–Ga–Zn oxides read 0.45 to 0.75, and no oxide of Hf or Zr could be checked. Other temperatures are nearly unchecked, and the cold values can be much lower still, as Si₃N₄'s was at 100 K.", "at_300_k_w_per_m_k": 0.785, "along_x_y_and_z_at_300_k_w_per_m_k": [0.857, 0.755, 0.743], "by_temperature_w_per_m_k": {"100 K": 0.343, "150 K": 0.493, "200 K": 0.618, "250 K": 0.713, "300 K": 0.785, "400 K": 0.878, "500 K": 0.932, "600 K": 0.965}}, "dielectric_response": {"method": "Perturbation theory in r²SCAN+rVV10 by our DFT code, on a shifted 2×2×2 mesh, with the ions' part from the harmonic modes at Γ. One soft mode can dominate that part in a cell.", "known_error": "These weren't themselves checked against measurements. In 356 oxide cells both constants were a median 2% above those of a method in VASP, whose static constant erred by about 25% against measured oxides. That one was 1.6 to 1.8 times too high for five of nine films with much La or Zr, and only 0.4 to 0.6 of the four highest measured constants, those of Nb₂O₅, SrTa₂O₆, LaLuO₃ and a bismuth borate.", "electronic_dielectric_constant": 4.87, "static_dielectric_constant": 17.8, "mean_born_charges_e": {"Al": 2.86, "Hf": 4.68, "N": -2.95, "O": -2.43}}, "run_times": ["r²SCAN+rVV10 relaxation, perturbation theory with a field and Allen–Feldman sums in our DFT code (97 atoms): 740 s on 16 vCPUs (AMD EPYC)."]}